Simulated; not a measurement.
{"formula": "Na2Li2PbO4", "space_group": "C2/m", "property": "orbital make-up of the electronic states", "method": {"name": "r²SCAN, with Löwdin's projections of the states", "program": "our DFT code", "known_error": "In our tests on 61 crystals, our DFT code and VASP agreed within 0.05 eV on a centre and 1 point on a share nine times in ten, but another choice of orbitals often changes a share by 10 to 60% of itself, and typically moves a centre by 0.1 eV, or by 0.3 for an early metal's d and 0.7 for a metal's p."}, "notes": ["Our DFT code projects the states on free atoms' orbitals, made orthogonal by Löwdin's method, and our own script averages over energy, so counts and shares are approximate.", "A shell's centre is the mean energy of the middle 80% of its filled states, over all its element's atoms, and its marks are the means around their 10% and 90% points. Its count includes its share of the bonds, so a formally empty shell has one too.", "What a shell has below the lowest energy that is counted, as in the 2s bands of N, O and F, is left out, so its count can be short.", "Energies are from the valence-band top, and states are counted down to −12 eV, or −17 for Pb 6s. A shell may have gaps between its marks, so its centre is a mean and needn't be a level. Weight in a distant band can pull a mark far out, and the centre too.", "The shares of the highest filled and the lowest empty state are means over any states that are degenerate with them. Those within 0.3 eV can differ, since a flatter band nearby can outweigh that state.", "These states are calculated without spin–orbit coupling, which would split Pb 6p.", "The remaining notes are on the crystal's structure and ground state.", "The gap in r²SCAN is typically 20 to 30% too narrow, by our tests."], "caution": "Some of these results are doubtful; see the notes after them.", "values": {"filled_shells": {"Pb 6s": {"electrons_per_atom": 1.0, "centre_eV": -6.38, "lower_mark_eV": -6.6, "upper_mark_eV": -6.1}, "Pb 6p": {"electrons_per_atom": 1.0, "centre_eV": -2.78, "lower_mark_eV": -3.4, "upper_mark_eV": -1.8}, "O 2p": {"electrons_per_atom": 5.2, "centre_eV": -1.2, "lower_mark_eV": -3.3, "upper_mark_eV": -0.2}}, "shares_within_0.3_eV_of_the_valence_band_top_percent": {"O 2p": 97, "the rest": 3}, "shares_within_0.3_eV_of_the_conduction_band_bottom_percent": {"O 2p": 33, "Pb 6s": 13, "the rest": 54}, "shares_of_the_highest_filled_state_percent": {"O 2p": 98, "the rest": 2}, "shares_of_the_lowest_empty_state_percent": {"O 2p": 28, "Pb 6s": 12, "the rest": 59}}, "structure": {"cell": {"a": 11.058, "b": 3.29, "c": 7.89, "beta": 128.09}, "sites": [["Na", "4i", 0.1764, 0, 0.7848], ["Li", "4i", 0.3428, 0, 0.6179], ["Pb", "2a", 0, 0, 0], ["O", "4i", 0.2199, 0, 0.3109], ["O", "4i", 0.4348, 0, 0.1239]], "relaxed_in": "r²SCAN", "starting_structure": "a calculated one from the Alexandria database"}, "ground_state": {"method": "r²SCAN", "program": "our DFT code", "energy_above_hull_meV_per_atom": 28, "magnetic_order": "none"}, "notes_on_the_results": {"notes": ["The rest of the states lies in shells that aren't named, such as most elements' outer s, or in no orbital, as between the atoms. At the conduction-band bottom it is so large that the named shells are a poor description. Most metals' empty p shells aren't projected on, so their neighbours' counts and shares take in part of that weight."]}, "run_times": {"this_property": ["Our DFT code, r²SCAN single point with density of states (9 atoms, 8×8×8 k-mesh, 18×18×18 k-mesh for the density of states): 66 s on 16 vCPUs (Intel Xeon)."]}}